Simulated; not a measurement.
{"formula": "Ca3Pd7Si4", "space_group": "C2/m", "property": "surface energy and work function", "of": {"face": "(1 1 2)", "termination": "PdSi2, with Pd at 0.44 Å beneath it as cut"}, "method": {"name": "r²SCAN on a slab", "program": "dft", "known_error": "In our r²SCAN tests, work functions were 0.2 eV too low on average and up to 0.7 (37 faces of 16 crystals), and five elements' mean surface energies within 21% of measurement; compounds' are untested."}, "notes": ["The surface stress is rough: in our test on one face of a metal, it went from 0.8 to 1.9 N/m with the mesh and the thickness.", "The cut breaks 16.7 Ca–Pd (2.94 to 3.48 Å), 10.4 Pd–Si (2.40 to 2.58 Å), 8.3 Pd–Pd (2.78 to 3.00 Å) and 6.3 Ca–Si (2.99 to 3.11 Å) bonds per nm², for the two new faces together.", "The slab is bare and stoichiometric. A learned potential (PET-OMat) chose its cut and starting positions, from which r²SCAN relaxed it. A reconstruction may have been missed, and no other thickness was tried."], "structure": {"cell": {"a": 15.56, "b": 4.028, "c": 9.395, "beta": 125.49}, "sites": [["Ca", "2a", 0, 0, 0], ["Ca", "4i", 0.3309, 0, 0.3362], ["Pd", "2c", 0, 0, 0.5], ["Pd", "4i", 0.1702, 0, 0.4193], ["Pd", "4i", 0.3038, 0, 0.958], ["Pd", "4i", 0.4944, 0, 0.7307], ["Si", "4i", 0.1124, 0, 0.8322], ["Si", "4i", 0.3343, 0, 0.7245]], "relaxed_in": "r²SCAN", "starting_structure": "a calculated one from the Alexandria database", "slab": {"atoms": 70, "thickness_A": 12.5, "surface_cell": {"a": 8.04, "b": 12.38, "gamma": 74.7}}}, "values": {"surface_energy_J_per_m2": 1.09, "work_function_eV": 3.8, "tensile_surface_stress_averaged_over_directions_N_per_m": 1.2, "outer_atoms_move_out_from_slab_middle_A": {"Si": {"least": -0.37, "greatest": -0.06}, "Pd": -0.35}}, "ground_state": {"method": "r²SCAN", "program": "dft", "energy_above_hull_meV_per_atom": 42, "magnetic_order": "none"}, "run_times": {"this_property": ["The learned potential PET-OMat, first guess at the structure, which DFT may not use (14 atoms): 18 s on 4 vCPUs (AMD EPYC).", "The learned potential PET-OMat, screening and relaxations of candidate slabs, 4 runs (at most 112 atoms): from 51 s (1 face) to 7.8 min (14 faces) on 16 vCPUs (AMD EPYC), summing to 11 min.", "r²SCAN relaxation in a fixed cell (70 atoms, 15 k-points, cell with vacuum, 5 steps): 6 s on one H100 GPU.", "r²SCAN relaxation in a fixed cell, 4 runs (cell with vacuum): from 37 s (28 atoms, 45 k-points, 5 steps) to 3.2 min (56 atoms, 25 k-points, 10 steps) on 16 vCPUs, summing to 7.2 min.", "r²SCAN single point, 9 runs: from 26 s (14 atoms, 882 k-points) to 4.7 min (70 atoms, 35 k-points, cell with vacuum) on 16 vCPUs, summing to 19 min.", "Together these used 9.9 vCPU-hours and 6 s of an H100.", "These runs were for 5 cuts of its faces together."]}}